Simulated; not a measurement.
{"title": "A matched pair for the selective deposition of Mo: MoF₆, with no inhibitor, on Mo(110) and on HfO₂", "precursor": "MoF₆ [molybdenum hexafluoride]", "co-reactant": "H₂ [hydrogen]", "series": ["Selective deposition: each precursor, with no inhibitor, on two surfaces. The first is bare Mo(110), and the second is amorphous HfO₂ with 6.7 OH per nm²", "Selective deposition: MoF₆ [molybdenum hexafluoride], with no inhibitor, on two surfaces. The first is bare Mo(110), and the second is each member in turn"], "method": "Plane-wave PAW DFT, on periodic slabs. Learned potentials quenched any glass and proposed the poses and paths, and r²SCAN+rVV10 refined the lowest, so it gives the structures, bond lengths and charges. The other functionals' energies are single points on those structures, with hybrids only where the slab has a gap. A lower pose or path may exist, and only a few sorts of first reaction were searched.", "known_errors": "Such calculations failed our test of whether they predict a measured selectivity. A kinetic rule, which we fixed beforehand, turned their energies into a call of growth on one surface, on the other, or with no selectivity. It was right for 22 of 50 published cases (44%), where always saying “no selectivity” is right for 25. Of the 25 selective cases it got 6 and had 3 backwards, and it called 9 of the other 25 selective. Where all the functionals agreed it was right for 19 of 38. On 24 further cases it got 11, as does that same guess. This tests the slabs, the energies and that rule together, and says nothing of any one energy's accuracy. The simpler comparisons of rates that are given here weren't tested themselves, and neither they nor the methods' agreement should be read as a forecast of whether or where a film grows. Each surface is one small, ideal patch, which is taken to stay as it is. A rate is that of the most reactive site that was found, however scarce, so a face with few such sites can seem as reactive as one with many. Steps, grain boundaries, dirt, later reactions, the precursor's decomposition in the gas and the growth of nuclei are left out, so a ratio of first steps' rates isn't a film's selectivity. This method's transition states missed our check against measurements: r²SCAN+rVV10 put 18 of 19, mostly of small molecules on silicon and metals, lower against the gas than experiments do, and was off by 0.38 eV on average (76% of their mean size, or 3.7 decades in a rate at 250 °C), and rev-vdW-DF2 by 0.30 eV (59%). A second check judged r²SCAN+rVV10's mean errors by pass marks that we fixed beforehand. Its measurements are mostly of small molecules, and its desorptions mostly of weakly bound ones, near 200 K. The 55 free-energy barriers to desorption from metals were 22% off, mostly too high, which passes, but is no better than guessing one value for all (rev-vdW-DF2 was 30% off, mostly too low, and misses). Without Au and Ag r²SCAN+rVV10's error is 32%, which would miss. The 31 on bare oxides and graphite were 18% off, which passes (rev-vdW-DF2 was 29% off, and misses). The 20 prefactors of desorption were 1.5 decades off, mostly too high, which only just passes, but is no better than guessing one value for all. The 16 free-energy barriers to a first reaction on metals were 26% off, mostly too low, which misses (rev-vdW-DF2 was 26% off, mostly too low, and misses). The 14 free-energy barriers to a layer's decomposition on metals were 51% off, mostly too high, which misses, and is no better than guessing one value for all (rev-vdW-DF2 was 50% off, and misses). The worst was four times too high, in a perfect layer that left its fragments no free site, and 3 more layers gave no value. The 10 chances that a precursor reacts at a collision were 4.2 decades off, too high in 8, which misses, and is no better than guessing one value for all (rev-vdW-DF2 was 4.0 decades off, too high in 8, and misses). About half of those references are our estimates from the dose that saturates a face, whereas the calculation is for its best site. The 12 chances that H₂ or CH₄ reacts at a collision with a metal were 1.6 decades off, too high in 12, which passes (rev-vdW-DF2 was 1.0 decades off, too high in 10, and passes). The 43 full layers' densities were 27% off, which misses. On metals the outcome was right for 42 of 43 molecules that react on heating, and 18 of 27 that leave whole, which misses. Another 5 of its slowest cases hadn't ended. No rate was checked for a precursor of Mo, Ru or Hf, on a native oxide, or for any precursor on a layer.", "definitions": "Energies are electronic ones, in eV, with no zero-point term. A binding energy, a top and a reaction energy count from the surface and the molecule apart, and are negative where they lie lower. A reaction's top is its highest saddle, or what stands in for one, and its products may lie higher still. Its barrier is that top above the whole molecule's bound state, as it's given. No barrier was searched between that state and the gas or a path's start, so the desorption barrier is taken as the binding's size. A reaction's values are those of the site where its path was followed, and its product may lie lower at another. A table of the fastest reaction's rates takes each method's own fastest at each temperature. A star marks what is bound to the surface, and ·H a molecule or ligand that has taken up a hydrogen.", "rates": {"about": "Rates are by transition-state theory, from each named method's energies on r²SCAN+rVV10's structures, with a value for each temperature. The spread is the range of the methods' logarithms. rev-vdW-DF2 and optB88-vdW are close kin, so their agreement shows little. Gases are ideal, with their translation, rigid rotation, symmetry number and spin. Calculated vibrations are r²SCAN+rVV10's harmonic ones, of the whole molecule and of the surface's light atoms that it engages. A small imaginary one counts as real, and any under 50 cm⁻¹ is raised to that. Estimated vibrations come from a rule of ours, which turns a gas's rigid motions into soft vibrations and is fitted to calculated ones, so their prefactors are only typical ones. On 919 calculated states, most of them outside that fit, it misses the free energy's thermal part by 12% on average (about 13-fold in a rate at 280 °C), and by far more with bulky ligands, so it's shifted to match a like calculated state where there is one. Where H₂ meets a precursor's fragment, the estimate for a top or an added product is instead the median of the like calculated ones, which misses those by 7% on average. Every site is taken to cover 0.2 nm², to match the calculated one, to ignore its neighbours and to trap each molecule that strikes it while it's empty. Desorption follows from that by detailed balance. “At once” marks a constant over kT/h, about 10¹³ s⁻¹, where this theory fails and no spread is given. A reaction's rate is how fast an unreacted site is converted for good, if that were its only reaction. A product can fall back until its by-product leaves, or until a further step uses it up, which is assumed to take a second. Only the time that a site spends unreacted is counted, so a rate can exceed that step's. A reaction with no barrier, whose product lies below the bound molecule, is taken straight from the gas, with no wait as that molecule, so its rate is an upper limit. An H atom that splits off an arriving molecule on a metal is assumed not to return. The rate includes the wait for a molecule, so it can't exceed the collisions, and methods that all reach that limit may still differ on the barrier. Tunnelling, other conformers and a weakly bound molecule's free gliding are left out, so the spread isn't the whole error. These are single steps on an ideal face, and not rates of growth.", "celsius": [250, 400, 550], "pressures_Pa": {"co-reactant": 100}}, "surfaces": {"Mo(110)": {"is": "bare Mo(110)", "work_function_eV": {"r²SCAN+rVV10": 4.74}}, "HfO₂": {"is": "amorphous HfO₂ with 6.7 OH per nm²", "note": "This is one patch of 1.2 nm² of one glass, whose sites differ from each other and from other patches'.", "slab's_band_edges_from_the_vacuum_eV": {"r²SCAN+rVV10": {"highest_filled": -5.69, "lowest_empty": -1.4}, "HSE06-D3(BJ)": {"highest_filled": -6.39, "lowest_empty": -1.07}}}}, "precursor_on_the_clean_surfaces": {"Mo(110)": {"cell": "1.12 nm², 64 atoms before the gas, 3×3 k-points and 570 eV", "whole_molecule": {"held_by": "4 bonds between its F and the face's Mo and 2 bonds between its Mo and the face's Mo", "shortest_distances_Å": {"its F to the face's Mo": 2.07, "its Mo to the face's Mo": 3.21}, "its_most_stretched_bond": "Mo–F, by 13%", "bader_charge_of_the_bound_molecule_e": -1.64, "binding_energy_eV": {"r²SCAN+rVV10": -3.39, "rev-vdW-DF2": -2.59, "optB88-vdW": -2.79, "spread": "0.80 eV (24%)"}, "vibrations": "calculated", "desorption": {"log10_prefactor_per_second_at_400_C": 15.7, "log10_rate_constant_per_second": {"r²SCAN+rVV10": [-15.9, -8.8, -4.3], "rev-vdW-DF2": [-8.1, -2.8, 0.6], "optB88-vdW": [-4.3, -0.7]}}}, "fastest_reaction_by_r²SCAN+rVV10_at_400_C": {"equation": "MoF₆ → MoF₄* + F* + F*", "doubts": ["Some of these results are doubtful; see the notes after them."], "sort": "a reaction in which its Mo–F bond parts", "bader_charge_of_the_gas's_atoms_at_its_end_e": -3.02, "reaction_energy_eV": {"r²SCAN+rVV10": -6.16, "rev-vdW-DF2": -5.26, "optB88-vdW": -5.4, "spread": "0.90 eV (15%)"}, "vibrations": "calculated", "notes_on_the_results": {"doubts": ["No barrier was found on the path to its product, so its rate is an upper limit.", "Its reaction energy is that of a lower form of the product, to which no way was calculated."]}}, "other_reactions": [{"equation": "MoF₆ → MoF₄* + F* + F*, in which further bonds part too", "doubts": ["Some of these results are doubtful; see the notes after them."], "r²SCAN+rVV10": {"reaction_energy_eV": -6.08}, "notes_on_the_results": {"doubts": ["Bonds other than its own changed too, and the energies include that.", "Its reaction energy is that of a lower form of the product, to which no way was calculated."]}}]}, "HfO₂": {"cell": "1.19 nm², 105 atoms before the gas, 1×1 k-points and 570 eV", "doubts": ["Some of these results are doubtful; see the notes after them."], "whole_molecule": {"held_by": "1 bond between its Mo and the face's O, 2 bonds between its F and the face's Hf and 1 hydrogen bond between its F and the face's H", "shortest_distances_Å": {"its Mo to the face's O": 1.74, "its F to the face's Hf": 2.13, "its F to the face's H": 1.89}, "its_most_stretched_bond": "Mo–F, by 17%", "bader_charge_of_the_bound_molecule_e": -0.72, "binding_energy_eV": {"r²SCAN+rVV10": -2.63, "optB88-vdW": -2.32, "HSE06-D3(BJ)": -2.51, "ωB97M-V": -2.67}, "vibrations": "calculated"}, "fastest_reaction_by_r²SCAN+rVV10_at_400_C": {"equation": "MoF₆ → MoF₅* + F*, with one of the face's O pulled off it and onto the Mo in the product's settled form", "doubts": ["Some of these results are doubtful; see the notes after them."], "sort": "scission of its Mo–F bond", "lengths_at_its_top_Å": {"Mo–F, parting": 2.14, "Mo–O, forming": 1.75, "F–Hf, forming": 3.12}, "bader_charge_of_the_gas's_atoms_at_its_end_e": -0.96, "barrier_eV": {"r²SCAN+rVV10": 0.52, "rev-vdW-DF2": 0.5, "optB88-vdW": 0.56, "HSE06-D3(BJ)": 0.4, "spread": "0.16 eV (31%)"}, "reaction_energy_eV": {"r²SCAN+rVV10": -3.12, "rev-vdW-DF2": -2.69, "optB88-vdW": -2.93, "HSE06-D3(BJ)": -3.33, "spread": "0.64 eV (21%)"}, "vibrations": "calculated", "log10_prefactor_per_second_at_400_C": 12.3, "notes_on_the_results": {"doubts": ["Its reaction energy is that of a lower form of the product, to which no way was calculated."]}}, "other_reactions": [{"equation": "O–H* + MoF₆ → O–MoF₅* + HF, with that O pulled off the face", "r²SCAN+rVV10": {"reaction_energy_with_the_by_product_in_the_gas_eV": -1.24}, "notes_on_the_results": {"doubts": ["A path with a saddle 0.25 eV lower was passed over, for its poorer product or its other stages."]}}], "notes_on_the_results": {"doubts": ["The face has rearranged under the bound molecule, in that 2 of its Hf–O and 1 of its O–H bonds parted. The binding includes that, and no barrier to it was searched for."]}}}, "co_reactant_on_the_clean_surface": {"Mo(110)": {"cell": "1.12 nm², 64 atoms before the gas, 3×3 k-points and 510 eV", "whole_molecule": {"held_by": "2 bonds between its H and the face's Mo", "shortest_distances_Å": {"its H to the face's Mo": 1.88}, "its_most_stretched_bond": "H–H, by 17%", "bader_charge_of_the_bound_molecule_e": -0.17, "binding_energy_eV": {"r²SCAN+rVV10": -0.5, "rev-vdW-DF2": -0.4, "optB88-vdW": -0.35, "spread": "0.15 eV (30%)"}, "vibrations": "calculated", "desorption": {"log10_prefactor_per_second_at_400_C": 14.4, "log10_rate_constant_per_second": {"r²SCAN+rVV10": [10.2, 11.2, 11.7], "rev-vdW-DF2": [11.1, 11.9, 12.3], "optB88-vdW": [11.6, 12.3, 12.6], "spread": [1.4, 1.1, 0.9]}}}, "fastest_reaction_by_r²SCAN+rVV10_at_400_C": {"equation": "H₂ → H* + H*", "doubts": ["Some of these results are doubtful; see the notes after them."], "sort": "scission of its H–H bond", "lengths_at_its_top_Å": {"H–H, parting": 1.06}, "bader_charge_of_the_gas's_atoms_at_its_end_e": -0.98, "barrier_eV": {"r²SCAN+rVV10": 0.05, "rev-vdW-DF2": 0.07, "optB88-vdW": 0.08, "spread": "0.03 eV"}, "top_eV": {"r²SCAN+rVV10": -0.45, "rev-vdW-DF2": -0.34, "optB88-vdW": -0.27, "spread": "0.18 eV (40%)"}, "reaction_energy_eV": {"r²SCAN+rVV10": -1.62, "rev-vdW-DF2": -1.41, "optB88-vdW": -1.33, "spread": "0.29 eV (18%)"}, "vibrations": "calculated", "log10_prefactor_per_second_at_400_C": 13.0, "notes_on_the_results": {"doubts": ["By r²SCAN+rVV10 at 400 °C its H could return within a second, so its rate holds only if that H is carried off."]}}, "log10_rate_of_the_fastest_reaction_per_site_per_second": {"r²SCAN+rVV10": [6.2, 6.2, 6.1], "rev-vdW-DF2": [6.2, 6.1, 6.0], "optB88-vdW": [6.2, 6.0, 5.9], "spread": [0.0, 0.2, 0.2]}}}, "co_reactant_on_what_the_precursor_leaves_at_250_C": {"HfO₂": {"cell": "1.19 nm², 112 atoms before the gas, 1×1 k-points and 570 eV", "whole_molecule": {"held_by": "no bond or hydrogen bond, going by distances", "shortest_distances_Å": {"its H to the face's H": 2.22}, "bader_charge_of_the_bound_molecule_e": 0.0, "binding_energy_eV": {"r²SCAN+rVV10": -0.08, "rev-vdW-DF2": -0.06, "optB88-vdW": -0.09, "HSE06-D3(BJ)": -0.07, "spread": "0.03 eV"}, "vibrations": "calculated", "desorption": {"log10_prefactor_per_second_at_400_C": 12.7, "log10_rate_constant_per_second": {"r²SCAN+rVV10": ["at once", 13.0, 13.0], "rev-vdW-DF2": ["at once", "at once", 13.1], "optB88-vdW": [13.0, 13.0, 12.9], "HSE06-D3(BJ)": ["at once", 13.1, 13.0], "spread": [null, null, 0.2]}}}, "fastest_reaction_by_r²SCAN+rVV10_at_400_C": {"equation": "MoOF₅* + H₂ → MoHOF₄* + HF", "doubts": ["Where a top has no imaginary vibration, its softest one is taken as the reaction's.", "Some of these results are doubtful; see the notes after them."], "sort": "transfer of its hydrogen to the fragment's F", "lengths_at_its_top_Å": {"H–H, parting": 0.77, "H–F, forming": 1.89, "Mo–H, forming": 2.29}, "barrier_eV": {"r²SCAN+rVV10": 1.37, "rev-vdW-DF2": 1.33, "optB88-vdW": 1.34, "HSE06-D3(BJ)": 1.43, "spread": "0.10 eV (7%)"}, "top_eV": {"r²SCAN+rVV10": 1.29, "rev-vdW-DF2": 1.27, "optB88-vdW": 1.26, "HSE06-D3(BJ)": 1.36, "spread": "0.10 eV (8%)"}, "reaction_energy_with_the_by_product_in_the_gas_eV": {"r²SCAN+rVV10": 1.54, "rev-vdW-DF2": 1.47, "optB88-vdW": 1.55, "HSE06-D3(BJ)": 1.25, "spread": "0.30 eV (19%)"}, "the_same_with_the_product_settled_to_a_lower_form_which_the_rates_do_not_use_eV": {"r²SCAN+rVV10": 1.31, "rev-vdW-DF2": 1.31, "optB88-vdW": 1.39, "HSE06-D3(BJ)": 1.03, "spread": "0.36 eV (27%)"}, "desorption_barrier_of_the_by_product_eV": {"r²SCAN+rVV10": 0.72, "rev-vdW-DF2": 0.59, "optB88-vdW": 0.63, "HSE06-D3(BJ)": 0.52, "spread": "0.20 eV (28%)"}, "vibrations": "calculated", "log10_prefactor_per_second_at_400_C": 10.5, "notes_on_the_results": {"doubts": ["A stretch of its way has no located saddle, and a higher one may lie there.", "Its top has no imaginary vibration among the atoms that were moved, so it's very flat, or needs more of the face to move."]}}, "log10_rate_of_the_fastest_reaction_per_site_per_second": {"r²SCAN+rVV10": [-9.7, -6.7, -4.8], "rev-vdW-DF2": [-9.4, -4.6], "optB88-vdW": [-9.4, -4.6], "HSE06-D3(BJ)": [-10.3, -7.2, -5.2]}, "other_reactions": [{"equation": "MoOF₅* + H₂ → MoHF₅(OH)*", "r²SCAN+rVV10": {"top_eV": 1.9, "reaction_energy_eV": 0.92}, "notes_on_the_results": {"doubts": ["At 400 °C its product mostly falls back."]}}]}}, "comparison": {"about": "These are calculated steps on ideal slabs, and no forecast of whether or where a film grows, even where the methods agree. A rule that we built on such steps called 22 of 50 published cases of selective deposition rightly (44%), where always saying “no selectivity” gets 25. What follows comes from the same states as the rates above. The precursor's uptake is how often an empty site gains it for at least a second. Where the bound molecule stays that long, every collision is assumed to count, less any that a calculated saddle before that state turns back. Otherwise it's the collisions times the chance of its likeliest reaction that leaves its central atom there. It has a range where a product can fall back or carry that atom off, or where the whole molecule, if it ignored its neighbours, would fill most sites but leaves within a second, as the further step that uses that state up takes a second or no time. Where r²SCAN+rVV10 has a by-product leave within that second, its calculated exit is the further step, and gives no range.", "log10_of_the_precursor's_uptake_on_Mo(110)_over_that_on_HfO₂": {"r²SCAN+rVV10": [0.0, 0.0, 0.0], "rev-vdW-DF2": [0.0, 0.0, 0.0], "optB88-vdW": [0.0, 0.0, 0.0], "spread": [0.0, 0.0, 0.0]}, "at_400_C": "By r²SCAN+rVV10, on Mo(110) the precursor binds by 3.4 eV and stays, and is assumed to be taken up at every collision, which is an upper limit, as any barrier on its way in is left out. On HfO₂ the precursor binds by 2.6 eV and stays, and is assumed to be taken up at every collision, which is an upper limit, as any barrier on its way in is left out. On HfO₂ the face has to rearrange to reach its bound state. Its calculated uptake is within tenfold on the two by all 3 methods. It's over 1 s⁻¹ on both by all 3 methods."}}